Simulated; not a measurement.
{"formula": "TiO2", "space_group": "I4_1/amd", "property": "relaxed structure and ground state", "method": {"name": "RPBE", "program": "dft", "in_general": "The crystal is relaxed with density functional theory in a plane-wave PAW code, using RPBE, a GGA functional, with spin. DFT starts from a learned potential's guess (PET-MAD or PET-OMat) where that lies near the starting structure, and from the starting structure too where the guess goes far. A few collinear magnetic orders are tried wherever a moment survives, and the relaxation keeps the starting symmetry unless such an order lowers it. All this is at 0 K, for perfectly ordered crystals, without zero-point energy, spin–orbit coupling, a Hubbard U or long-range dispersion forces."}, "structure": {"origin_choice": 2, "cell": {"a": 3.824, "c": 9.803}, "sites": [["Ti", "4a", 0, 0.75, 0.125], ["O", "8e", 0, 0.25, 0.0807]], "relaxed_in": "RPBE", "starting_structure": "a measured one from the Crystallography Open Database", "before_relaxation": {"space_group": "I4_1/amd", "origin_choice": 2, "cell": {"a": 3.785, "c": 9.52}, "sites": [["Ti", "4a", 0, 0.75, 0.125], ["O", "8e", 0, 0.25, 0.0852]]}}, "values": {"volume_Å3_per_atom": 11.94, "density_g_per_cm3": 3.7, "formation_energy_eV_per_atom": -2.88, "band_gap_eV": 2.14, "least_direct_gap_eV": 2.42, "magnetic_order": "none"}, "measured": ["Measured at 298 K: a = 3.785 Å and c = 9.520 Å (Rezaee et al., CrystEngComm, 2011; COD 7206075). The relaxed volume is 5.1% larger. In the measured cell, the relaxed fractional coordinates put every atom within 0.05 Å of its measured place."], "notes_on_the_results": {"notes": ["Relaxed TiO₂: space group I4_1/amd, 6 atoms in the primitive cell, 11.94 Å³ per atom, 3.70 g/cm³", "Neighbours: Ti has 6 O (4 at 1.96 and 2 at 2.02 Å). O has 3 Ti (2 at 1.96 and 1 at 2.02 Å). The shortest Ti–Ti distance is 3.11 Å.", "Formation energy: −2.880 eV per atom, from hcp Ti (space group P6_3/mmc) and O₂ molecules.", "Magnetism: no moments survive from a start with parallel spins.", "Band gap (RPBE): 2.14 eV, indirect, from a point near k = (0.43, 0.43, 0) to Γ. The least direct gap is 2.42 eV, at a point near k = (0, 0, 0.56). Here k is in the reciprocal axes of the conventional cell."]}, "run_times": {"this_calculation": ["RPBE single point, 2 runs (6 atoms): 4 s (147 k-points, spin-polarised) and 4 s (512 k-points) on 4 vCPUs (AMD EPYC).", "RPBE relaxation (6 atoms, 147 k-points, 7 steps): 5 s on 4 vCPUs (AMD EPYC).", "RPBE single point with band energies, 2 runs (6 atoms, 147 k-points): 3 s (bands at 16 k-points) and 4 s (bands at 100 k-points) on 4 vCPUs (AMD EPYC).", "Together these used 80 vCPU-seconds."]}}